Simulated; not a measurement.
{"formula": "Sr2GaTaO6", "space_group": "I4/m", "property": "point defect", "of": {"defect": "O vacancy", "site": ["O", "4e", 0, 0, 0.2503]}, "method": {"name": "r²SCAN supercell at one k-point, searched from several starting structures in PBEsol, corrected for its size, and set against HSE06's band edges", "program": "VASP 6.6.1, with our DFT code for the band edges and the permittivity, and pydefect 0.10.1 for the correction", "known_error": "Seven anion vacancies' levels were 0.6 eV from measured ones on average; formation energies were 0.5 eV off for Schottky and Frenkel pairs, nearly all in halides, and a like calculation of neutral oxygen vacancies was 0.8 eV off."}, "notes": ["The remaining notes are on the crystal's structure and ground state.", "In a wide-gap oxide of Ti, V, Nb, Ta, Mo or W, the gap in r²SCAN is typically 0 to 15% below the measured edge of absorption, by our tests.", "With spin–orbit coupling a gap in r²SCAN is usually too narrow, so it needn't be nearer the real one than the gap without."], "caution": "Some of these results are doubtful; see the notes after them.", "values": {"host_band_gap_eV": 5.66, "stable_charges": [2, 0, -1, -2], "further_charges_may_be_stable": true, "transition_levels": [{"charges": "+2/0", "above_valence_band_eV": 3.47, "below_conduction_band_eV": 2.19}, {"charges": "0/-1", "above_valence_band_eV": 4.87, "below_conduction_band_eV": 0.8}, {"charges": "-1/-2", "above_valence_band_eV": 5.04, "below_conduction_band_eV": 0.62}], "formation_energy_with_fermi_level_at_valence_band_top_eV": {"+2": -4.8, "+1": -1.31, "0": 2.14, "-1": 7.01, "-2": 12.05}, "formation_energy_with_fermi_level_in_mid_gap_eV": 0.87, "growth_for_these_energies": {"favours_the_defect": "most", "chemical_potentials_from_elements_at_0_K_eV": {"O": -3.93}, "in_equilibrium_with": ["solid Sr₅Ta₄O₁₅ from the Materials Project", "solid SrGa₄ from the Materials Project", "solid Sr₄Ta₂O₉ from Alexandria"]}, "opposite_growth": {"chemical_potentials_from_elements_at_0_K_eV": {"O": -1.1}, "in_equilibrium_with": ["O₂ gas at 1000 K and 1 bar"], "adds_to_formation_energy_eV": 2.83}, "unpaired_electrons": {"+2": 0, "0": 0, "-1": 1, "-2": 2}, "capture_of_a_carrier": {"charge_before": 0, "captures": "hole", "zero_phonon_line_eV": 3.45, "relaxation_energy_eV": 1.7, "mean_phonon_energy_meV": 42, "huang_rhys_factor": 40.3, "classical_barrier_to_nonradiative_capture_eV": 0.45, "emission_peak_if_radiative_eV": 1.75, "emission_width_at_300_K_eV": 0.77}}, "structure": {"cell": {"a": 5.561, "c": 7.927}, "sites": [["Sr", "4d", 0, 0.5, 0.25], ["Ga", "2a", 0, 0, 0], ["Ta", "2b", 0, 0, 0.5], ["O", "4e", 0, 0, 0.2503], ["O", "8h", 0.2222, 0.2777, 0]], "relaxed_in": "r²SCAN", "starting_structure": "a measured one from the Crystallography Open Database"}, "ground_state": {"method": "r²SCAN", "program": "our DFT code", "energy_above_hull_meV_per_atom": 0, "magnetic_order": "none"}, "notes_on_the_results": {"notes": ["Charges from +2 to −4 were calculated, in a supercell of 60 atoms whose images lie 9.6 Å apart. There, at one mean-value k-point, away from Γ, VASP relaxed 21 defect structures with PBEsol, and then, with r²SCAN, the best at each charge that the defect held. A relaxation stops, often at its first step in the second functional, once it is predicted to gain under 4 meV more in the first or 8 meV in the second, and that gain is counted. One that runs out of steps may have up to 50 meV left. The size correction (after Kumagai and Oba) uses a static permittivity of 25 to 27 by axis. Of two sites it is on the one that is lowest at a charge of +2, by 0.06 eV in PBEsol. Its other charges were started only there, and on another site its levels may differ.", "Aligned by the mean electrostatic potential, HSE06's valence-band top lies 0.76 eV below r²SCAN's, and its conduction-band bottom 0.32 eV above r²SCAN's, whose gap is 4.59 eV with the supercell's settings. These values leave out spin–orbit coupling, which narrows the ground state's gap by 0.11 eV. Unless it is said below, a deep level stays put while those edges move, so its depth changes by that edge's shift.", "The level (+2/0) takes more than one electron at once, but there the charge +1 lies 0.02 eV higher, so near that a negative U isn't shown.", "At a charge of +2, its nearest Ga (at first 1.98 Å away) moves about 0.15 Å outwards, and its nearest Ta (at first 1.98 Å away) moves about 0.2 Å outwards. At a charge of 0, its nearest Ga (at first 1.98 Å away) moves about 0.6 Å inwards, and its nearest Ta (at first 1.98 Å away) moves by under 0.05 Å on average. At a charge of −1, with one unpaired electron and 72% of the atoms' spin on one Ta, its nearest Ga (at first 1.98 Å away) moves about 0.7 Å inwards, and its nearest Ta (at first 1.98 Å away) moves about 0.15 Å inwards. At a charge of −2, with two unpaired electrons and 74% of the atoms' spin on one Ta, its nearest Ga (at first 1.98 Å away) moves about 0.8 Å inwards, and its nearest Ta (at first 1.98 Å away) moves about 0.3 Å inwards. At a charge of −4, one Ga atom nearby moves 1.2 Å towards the site, and then has 4 O at 2.31 to 2.45 Å and 1 Ta at 2.43 Å.", "At a charge of 0 the defect can capture a hole from the valence-band top, which frees 3.45 eV. The atoms then move, by 5.2 amu^½ Å in mass-weighted distance, and give 1.70 eV to phonons, so the emission peaks at 1.75 eV. Of that relaxation, 0.42 eV is the correction for the cell's size, mostly for the ions' polarisation beyond it. The motion and its forces are only those within the cell. By the forces that set off that motion, the phonons' mean energy is 42 meV, and so the Huang–Rhys factor is 40. That makes the band 0.63 eV wide at half its height in the cold, and 0.77 eV at 300 K. The two states' parabolas cross 0.45 eV up, which is the classical barrier to capture without light. Any error in HSE06's gap passes into these energies. This capture is at the level (+1/0), 3.45 eV above the valence-band top and 2.21 eV below the conduction-band bottom. That isn't among the levels above, since the state at a charge of +1 misses being stable by 0.02 eV where it comes nearest. In that state, with one unpaired electron and 37% of the atoms' spin on one Ga and one Ta, its nearest Ga (at first 1.98 Å away) moves by under 0.05 Å on average, and its nearest Ta (at first 1.98 Å away) moves about 0.1 Å outwards. Stiff modes rule the phonons' mean energy, so the Huang–Rhys factor is a lower bound. The hole is taken from its band's edge, though by this method it first traps itself in this crystal, by 0.38 eV, which would lower the zero-phonon line by as much. In our tests in GaN, this method's emission peaks were 0.15 to 0.9 eV too low.", "At a charge of −4 the defect has more electrons than its kind usually holds. The extra electrons may be trapped on the host's atoms beside it, and no run shows whether they would be lower if trapped far away.", "At a charge of −4, but for the move of the conduction-band bottom to HSE06's, electrons are bound hardly more deeply than in the perfect crystal, if at all, and may lie on the host. So that charge isn't counted. Whether a charge more negative than −2 is stable isn't known, since that turns on an energy that this method can't give.", "These numbers aren't settled, and are only for information. With the Fermi level at the valence-band top, the formation energy came out at 17.60 eV at a charge of −3 and 23.11 eV at −4. Counted from the valence-band top, the runs put the level (−2/−4) at 5.53 eV.", "O₂ is taken as no richer than at 1000 K and 1 bar, and all else is at 0 K. With the Fermi level less than 2.40 eV above the valence-band top its energy is below zero, so it would form until it had pushed the Fermi level back.", "By this method, the last electron at a charge of −2 is bound hardly more deeply, if at all, than one that traps itself in the perfect crystal, which gains 0.56 eV with its self-interaction avoided. So it may belong or pass to the host, and that charge may not be stable. The charge −1 is stable by only 0.09 eV, which is within this method's error, so it may not be stable at all. Each charge's spin was chosen at a k-point that splits degenerate levels, and in PBEsol unless another came close there, so a higher one may be the true one. Only the nearest neighbours are listed, so longer bonds may be left out. In such a compound of Ta, HSE06's gap may be too wide as well as too narrow, and the levels' depths err with it. The edges' error also passes into the formation energies of charged states, and of those with a shallow or localised carrier."]}, "run_times": {"this_property": ["Our DFT code, HSE06 single point with band energies (10 atoms, 4×4×4 k-mesh, bands at 3 k-points): 24 s on 16 vCPUs (AMD EPYC).", "Our DFT code, r²SCAN single point with band energies (10 atoms, 6×6×6 k-mesh, bands at 4 k-points): 11 s on 4 vCPUs (AMD EPYC).", "Our DFT code, r²SCAN DFPT Γ-point phonons, permittivity and Born charges with their ground state (10 atoms, 4×4×4 k-mesh, further k-points of its own for the field's response): 21 s on 16 vCPUs (Intel Xeon).", "pydefect, finite-size charge corrections, 26 runs: 2 to 3 s each on 4 vCPUs, summing to 54 s.", "Its runs, timed or not, include those on the perfect crystal, and any on an element, but not those behind its hull of competing phases."]}}